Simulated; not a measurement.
{"film": "amorphous In–Ga–Zn oxide (In:Ga:Zn = 1:4:1)", "defect": "an oxygen vacancy", "method": "Plane-wave PAW DFT in VASP 6.6.1, with the potentials In_d, Ga_d_GW, Zn, O and H, at 450 eV, in a periodic amorphous cell of about 72 metal atoms, made self-consistent at the one k-point (¼, ¼, ¼). Each run begins with a rough one in PBEsol, which in a charged cell gives a BRMIX warning, as it starts from neutral atoms. Every run is a single point at a structure that r²SCAN relaxed in our DFT code, in a cell that a learned potential had quenched. A defect's structure is a minimum from a search about one site. It needn't be the lowest there, nor its charge the stable one. The cell has one defect for about 100 O, and a uniform background cancels any charge. Its O are matched to the perfect film's by the least movement, which also names any vacant site, and a distance from the defect is from the nearest of that site and its H. The O K edge is the absorption of X-rays by one O's 1s electron, in the dipole approximation, as the mean of three polarisations. The cell is made self-consistent, without spin, with a whole 1s electron or half of one taken from that O and from the cell, in the meta-GGA r²SCAN or LAK. With that density held, the empty levels are found at four special k-points. A line's energy is its level, plus the cost in total energy of the whole hole in the same functional, plus one constant for each method, which puts crystalline ZnO's highest peak at 537.6 eV, the median of seven published spectra, which span 1.1 eV. Lines are Gaussians, 1 eV wide at half height, and there are no vibrations or excitations of a second electron. Everything is for 528 to 548 eV. The edge is where the cross-section first reaches 0.25 Mb, the mean energy is weighted by it, and a peak is a maximum that stands out by 3% of the highest. An initial-state shift is the depth of r²SCAN's 1s level with no hole, less the mean in the perfect cell. For that, the levels of the half of the atoms that lie furthest from the defect are aligned with the perfect cell's. The O is the hydroxyl's, or at a vacancy the one within 4 Å whose level the vacancy changes most, up or down. It's compared with the O at the same site of the perfect film. A film's spectrum would be the mean over all its O. In, Ga and Zn count as bonded to O within 2.65, 2.35 and 2.5 Å, and to H within 2.45, 2.2 and 2.25, and H to O within 1.3.", "film's_making": "The film is modelled by 8 cubic, periodic and stoichiometric cells of 174 atoms, with no surface and no hydrogen of their own. A learned potential cooled each from a melt, at 10 K/ps from 1,900 to 700 K, at no pressure. r²SCAN relaxed the cells to zero pressure, though a cube keeps a shear stress of about 1 GPa, and aged them: it put a vacancy (neutral, and +2) or a proton at each O, or a hydride beside each metal atom, relaxed, undid that and relaxed again, and kept any form that was over 0.04 eV lower with no O–O or metal–metal bond. A wider search can still find lower ones. A sputtered or ALD film isn't made so, and its structure may differ.", "known_errors": "At three sites in r²SCAN with a whole hole, a 3×3×3 mesh in place of the four k-points changed the cross-section by 1% on average, and moved the edge and peaks by at most 0.1 eV, though a faint peak can come or go. No larger cell was tried, and no second code has repeated a spectrum.", "lab_check": "Six measured peaks of crystalline β-Ga₂O₃, In₂O₃ and Mg(OH)₂ were compared with our nearest ones. On the scale that we had fixed beforehand, from the highest peaks of ZnO and MgO, r²SCAN's with a whole hole were 1.0 eV off on average, or 30% of the peaks' spacing, which misses our bar of 15%. That matched different peaks of MgO, so after seeing the spectra we set the scale here on ZnO alone. On it the miss is 0.5 eV (15%) with a whole hole in either functional, which is no fresh test. Half a hole does as well on the oxides, but gives no separate first peak in the hydroxide. The heights weren't checked, and we found no measured spectrum of a film like these or of a defect.", "series": "O K edges: oxygen vacancies in amorphous In–Ga–Zn oxide (In:Ga:Zn = 1:4:1)", "cell": {"name": "cell 5, site 136", "atoms_with_no_defect": "In12 Ga48 Zn12 O102", "side_Å": 12.86, "film's_density_g/cm³": 5.53}, "charge": "0", "metals_about_the_vacant_site_in_the_perfect_film": "InGa2", "atoms_within_4_Å_of_the_defect_or_described_below,_by_their_numbers_in_this_cell,_xyz_in_Å": "the vacant site: 0.00 0.00 0.00; In 11: -0.14 1.04 0.55; Ga 27: 0.47 -1.43 -0.38; O 101: -2.35 0.91 0.54; O 106: 1.20 0.66 2.30; O 80: 0.86 -2.13 1.49; O 105: -1.68 0.43 -2.23; O 123: -0.26 2.87 -0.83; O 112: -0.93 -2.77 -0.77; O 152: 1.71 -1.91 -1.63; Ga 28: -3.04 0.09 -0.94; O 136: 2.49 2.19 0.07; Ga 41: -0.72 2.06 -2.53; O 93: -0.28 2.89 1.76; Ga 14: 1.80 -1.09 2.69; O 111: 1.19 2.06 -2.76; Zn 69: -2.74 -2.71 0.35; Ga 42: -0.53 -3.16 2.24; O 147: 3.89 -0.59 -0.21; O 135: -0.99 -0.36 3.85", "about_this_form": ["The film doesn't go back once this defect is undone, so its changes include a lasting rearrangement."], "O": "atom 111", "is": "the most changed O within 4 Å", "neighbours_(and_how_many_O_each_metal_has)": "Ga at 1.83 Å (4 O), Ga at 1.92 Å (5 O), In at 2.12 Å (6 O)", "from_the_defect_Å": 3.65, "in_the_perfect_film": "Ga at 1.81 Å (4 O), Ga at 1.88 Å (5 O), Zn at 2.07 Å (5 O)", "moved_from_there_Å": 1.39, "initial-state_shift_in_r²SCAN_eV": 0.2, "of_which_the_change_from_the_perfect_film_eV": 0.8, "absorption_in_the_perfect_film": {"cross-section_in_Mb_at_every_0.5_eV_from_528_eV": {"r²SCAN, whole hole": "0.00 0.00 0.00 0.00 0.00 0.01 0.04 0.08 0.17 0.31 0.51 0.79 0.92 0.89 0.84 0.74 0.75 0.80 0.85 0.94 0.92 0.76 0.60 0.52 0.55 0.58 0.62 0.62 0.61 0.51 0.39 0.33 0.32 0.35 0.41 0.43 0.42 0.38 0.36 0.36 0.36", "r²SCAN, half a hole": "0.00 0.00 0.00 0.00 0.01 0.03 0.06 0.12 0.19 0.29 0.45 0.60 0.74 0.90 0.85 0.75 0.76 0.82 0.94 1.15 1.18 0.94 0.74 0.68 0.68 0.71 0.72 0.79 0.82 0.68 0.53 0.44 0.43 0.47 0.49 0.48 0.45 0.42 0.43 0.43 0.41", "LAK, whole hole": "0.00 0.00 0.00 0.00 0.00 0.01 0.04 0.09 0.18 0.32 0.53 0.78 0.89 0.87 0.83 0.74 0.73 0.78 0.84 0.91 0.85 0.70 0.57 0.51 0.54 0.57 0.59 0.59 0.58 0.50 0.39 0.33 0.31 0.34 0.40 0.43 0.41 0.37 0.34 0.35 0.35"}, "peaks_in_eV_(and_Mb)": {"r²SCAN, whole hole": "534.0 (0.92), 537.7 (0.96), 541.2 (0.62), 545.6 (0.43)", "r²SCAN, half a hole": "534.6 (0.90), 537.8 (1.21), 541.8 (0.83), 545.2 (0.49)", "LAK, whole hole": "534.0 (0.89), 537.6 (0.91), 541.2 (0.59), 545.6 (0.43)"}, "edge_eV": {"r²SCAN, whole hole": 532.3, "r²SCAN, half a hole": 532.32, "LAK, whole hole": 532.26}, "mean_energy_eV": {"r²SCAN, whole hole": 538.92, "r²SCAN, half a hole": 539.3, "LAK, whole hole": 538.89}}, "absorption_with_the_defect": {"cross-section_in_Mb_at_every_0.5_eV_from_528_eV": {"r²SCAN, whole hole": "0.00 0.00 0.00 0.00 0.00 0.00 0.04 0.12 0.28 0.58 0.80 0.87 0.93 0.86 0.80 0.80 0.72 0.57 0.45 0.40 0.44 0.54 0.60 0.59 0.63 0.75 0.81 0.74 0.61 0.50 0.46 0.46 0.46 0.47 0.45 0.42 0.42 0.41 0.38 0.36 0.36", "r²SCAN, half a hole": "0.00 0.00 0.00 0.00 0.00 0.02 0.08 0.16 0.31 0.55 0.76 0.94 0.91 0.80 0.79 0.88 0.92 0.75 0.56 0.50 0.54 0.62 0.64 0.64 0.75 0.89 0.95 0.88 0.72 0.62 0.59 0.57 0.58 0.57 0.54 0.53 0.51 0.47 0.45 0.44 0.45", "LAK, whole hole": "0.00 0.00 0.00 0.00 0.00 0.01 0.04 0.13 0.30 0.61 0.81 0.88 0.91 0.82 0.76 0.76 0.69 0.55 0.43 0.38 0.42 0.52 0.58 0.57 0.62 0.72 0.77 0.72 0.60 0.50 0.47 0.47 0.45 0.44 0.43 0.41 0.42 0.40 0.36 0.34 0.34"}, "peaks_in_eV_(and_Mb)": {"r²SCAN, whole hole": "533.9 (0.93), 540.9 (0.81)", "r²SCAN, half a hole": "533.6 (0.96), 535.8 (0.93), 541.0 (0.95)", "LAK, whole hole": "533.9 (0.91), 540.9 (0.77)"}, "edge_eV": {"r²SCAN, whole hole": 531.93, "r²SCAN, half a hole": 531.85, "LAK, whole hole": 531.9}, "mean_energy_eV": {"r²SCAN, whole hole": 539.01, "r²SCAN, half a hole": 539.27, "LAK, whole hole": 538.97}}, "change_from_the_perfect_film_eV": {"edge": {"r²SCAN, whole hole": -0.37, "r²SCAN, half a hole": -0.47, "LAK, whole hole": -0.36}, "mean energy": {"r²SCAN, whole hole": 0.1, "r²SCAN, half a hole": -0.03, "LAK, whole hole": 0.09}}, "run_times": ["r²SCAN ground state, with core levels and field gradients, in VASP, 2 runs (173 to 174 atoms): 331 to 490 s each on 16 vCPUs (AMD EPYC, Intel Xeon).", "r²SCAN single point with a core hole, and its absorption at that density, in VASP, 2 runs (173 to 174 atoms): 2,245 to 2,739 s each on 16 vCPUs (AMD EPYC, Intel Xeon).", "r²SCAN single point with half a core hole, and its absorption at that density, in VASP, 2 runs (173 to 174 atoms): 1,455 to 2,245 s each on 16 vCPUs (AMD EPYC, Intel Xeon).", "LAK single point with a core hole, and its absorption at that density, in VASP, 2 runs (173 to 174 atoms): 3,319 to 3,703 s each on 16 vCPUs (AMD EPYC, Intel Xeon).", "LAK ground state, with core levels and field gradients, in VASP, 2 runs (173 to 174 atoms): 658 to 801 s each on 16 vCPUs (Intel Xeon)."]}